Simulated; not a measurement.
{"material": "V₃Sn on diamond(110)", "family": "contacts to diamond", "design": {"semiconductor": "diamond", "face": "(110)", "contact": "V3Sn", "termination": null}, "name": "V₃Sn on diamond(110)", "semiconductor": "diamond", "semiconductor_face": "(110)", "contact": "V3Sn", "contact_structure": "relaxed from COD 1540204", "contact_space_group": "Pm-3n", "spin": "none, so any magnetic order is left out", "terminating_element": null, "segregated_element": null, "method": "Periodic cells of alternating semiconductor and contact, each with two interfaces and its own orientation of the contact, which takes the strain. The learned potential PET-MAD chose each cell's endings and arrangement. Our DFT code then relaxed all but the semiconductor's middle in r²SCAN (PAW, 480 eV). A barrier joins r²SCAN's Fermi level to the bulk's HSE06 band edges through the electrostatic potential in that middle, with spin–orbit coupling in the valence edge. It and the interface energy are means of the cell's two interfaces. The interface energy is against the bulk semiconductor and the strained contact, whose strain energy is the learned potential's, at the chemical potentials given, which are in the middle of any range that is left free, and against the pure element for any added atoms. That with no reservoir has each cell at the potentials that favour it least, of those that the two crystals allow. A relaxation has settled once its forces are under 0.12 eV/Å and the next step promises under 0.03 eV, or once they are under 0.35 eV/Å and two steps have gained under 0.03 eV.", "check_against_measurements": {"summary": "This method failed its comparison with measurements on such contacts. Against published hole barriers of 38 contacts on bare or terminated diamond, it was 0.62 eV off (root mean square), and 0.31 eV too high on average. The difference between two contacts or terminations was 0.66 eV off, which ties with the 0.67 eV of predicting none. Compounds and interface energies are unchecked. That comparison came before terminated faces were made to keep their order, and a rerun of most of those cases was no better. The calculated gap is 5.30 eV, against a measured 5.47 (as quoted by Baumann and Nemanich, Journal of Applied Physics 83, 2072, 1998). So these values are this method's, and aren't known to be a real contact's.", "properties": {}}, "notes": ["with one cell, the barrier is that of the arrangement found, and another search could give a different one", "every interface is clean and at 0 K; the search lets the outer 3 to 4 Å of each crystal mix, which for a reactive metal can take up most or all of the contact, as that may be only 11 Å thick", "the search is short and can miss the lowest arrangement, and the barriers have no image lowering or band bending", "the k-mesh is shifted to leave out the zone's centre, so states at a band's very edge aren't sampled; a negative barrier means that the Fermi level lies in the band, and its size is rough", "VASP supplied the band edges' small steps from the k-mesh to the true extrema, and the spin–orbit shift"], "electron_barrier_eV": 4.4, "hole_barrier_eV": 0.89, "hse06_band_gap_eV": 5.3, "interface_energy_J_per_m2": 2.79, "interface_energy_with_no_reservoir_J_per_m2": 2.83, "values_are": "means over the cells", "cells_without_a_result": 0, "barrier_standard_error_eV": 0.14, "barrier_standard_error_is": "from the 0.14 eV by which such a contact's cells usually scatter", "chemical_potentials_against_the_elements_eV": {"C": 0.0, "V": -0.09, "Sn": -0.27}, "cells": [{"contact_face": "(110)", "contact_strains_percent": [2.0, 2.0], "area_angstrom2": 35.9, "formula": "C112Sn8V26", "electron_barrier_eV": 4.4, "hole_barrier_eV": 0.89, "interface_energy_J_per_m2": 2.79, "k_mesh": [6, 4, 1], "largest_force_eV_per_angstrom": 0.224, "relaxation_settled": true, "thickest_mixed_layer_angstrom": 0.0, "contact_atoms": 34, "contact_atoms_over_3.6_angstrom_from_the_semiconductors": 22, "structure_from_the_learned_potential": {"lattice_angstrom": [[5.035, 0.0, 0.0], [0.0, 7.121, 0.0], [-1.261, -1.775, 32.497]], "species": ["V", "V", "Sn", "Sn", "V", "V", "V", "V", "C", "C", "C", "C", "C", "C", "C", "C", "C", "C", "C", "C", "C", "C", "C", "C", "C", "C", "C", "C", "C", "C", "C", "C", "C", "C", "C", "C", "C", "C", "C", "C", "C", "C", "C", "C", "C", "C", "C", "C", "C", "C", "C", "C", "C", "C", "C", "C", "C", "C", "C", "C", "C", "C", "C", "C", "C", "C", "C", "C", "C", "C", "C", "C", "C", "C", "C", "C", "C", "C", "C", "C", "C", "C", "C", "C", "C", "C", "C", "C", "C", "C", "C", "C", "C", "C", "C", "C", "C", "C", "C", "C", "C", "C", "C", "C", "C", "C", "C", "C", "C", "C", "C", "C", "C", "C", "C", "C", "C", "C", "C", "C", "V", "V", "V", "V", "Sn", "Sn", "V", "V", "V", "V", "V", "V", "Sn", "Sn", "V", "V", "V", "V", "V", "V", "Sn", "Sn", "V", "V", "V", "V"], "cartesian_positions_angstrom": [[5.038, 4.095, -10.7], [2.521, 2.381, -10.596], [2.517, 5.265, -9.939], [5.038, 1.29, -9.845], [5.037, 5.712, -8.728], [2.524, 0.816, -8.546], [1.254, 3.364, -8.466], [3.789, 3.37, -8.466], [2.522, 6.222, -6.967], [3.787, 5.349, -6.955], [1.259, 5.344, -6.949], [1.291, 1.805, -6.92], [3.741, 1.8, -6.919], [5.032, 2.629, -6.896], [2.518, 2.673, -6.856], [5.042, 6.158, -6.835], [2.518, 7.114, -5.687], [1.27, 0.88, -5.691], [5.04, 0.014, -5.687], [3.77, 0.875, -5.686], [3.77, 4.444, -5.677], [1.247, 4.432, -5.665], [5.02, 3.553, -5.658], [2.517, 3.581, -5.634], [2.519, 6.228, -4.409], [1.259, 1.776, -4.408], [3.778, 5.343, -4.415], [1.256, 5.349, -4.409], [5.032, 6.239, -4.4], [3.776, 1.777, -4.406], [-0.0, 2.666, -4.402], [2.517, 2.666, -4.397], [0.0, 0.0, -3.147], [3.777, 4.451, -3.147], [0.0, 3.561, -3.147], [3.777, 0.89, -3.147], [2.518, 0.0, -3.147], [1.259, 4.451, -3.147], [2.518, 3.561, -3.147], [1.259, 0.89, -3.147], [1.259, 1.78, -1.888], [0.0, 6.231, -1.888], [1.259, 5.341, -1.888], [0.0, 2.67, -1.888], [3.777, 1.78, -1.888], [2.518, 6.231, -1.888], [3.777, 5.341, -1.888], [2.518, 2.67, -1.888], [2.518, 3.561, -0.629], [1.259, 0.89, -0.629], [2.518, 0.0, -0.629], [1.259, 4.451, -0.629], [0.0, 3.561, -0.629], [3.777, 0.89, -0.629], [0.0, 0.0, -0.629], [3.777, 4.451, -0.629], [3.777, 5.341, 0.629], [2.518, 2.67, 0.629], [3.777, 1.78, 0.629], [2.518, 6.231, 0.629], [1.259, 5.341, 0.629], [0.0, 2.67, 0.629], [1.259, 1.78, 0.629], [0.0, 6.231, 0.629], [0.0, 0.0, 1.888], [3.777, 4.451, 1.888], [0.0, 3.561, 1.888], [3.777, 0.89, 1.888], [2.518, 0.0, 1.888], [1.259, 4.451, 1.888], [2.518, 3.561, 1.888], [1.259, 0.89, 1.888], [1.259, 1.78, 3.147], [0.0, 6.231, 3.147], [1.259, 5.341, 3.147], [0.0, 2.67, 3.147], [3.777, 1.78, 3.147], [2.518, 6.231, 3.147], [3.777, 5.341, 3.147], [2.518, 2.67, 3.147], [1.257, 0.885, 4.407], [2.518, 3.564, 4.408], [3.777, 0.893, 4.402], [-0.003, 0.002, 4.407], [1.262, 4.453, 4.402], [2.52, 0.001, 4.408], [3.779, 4.45, 4.406], [5.04, 3.566, 4.412], [3.775, 1.786, 5.659], [2.511, 2.674, 5.666], [1.259, 1.777, 5.658], [5.029, 6.225, 5.668], [1.251, 5.337, 5.663], [0.005, 2.671, 5.666], [3.775, 5.334, 5.67], [2.515, 6.219, 5.668], [3.779, 0.895, 6.911], [1.262, 0.885, 6.914], [5.034, 7.117, 6.93], [1.261, 4.457, 6.928], [2.517, 3.556, 6.936], [2.523, 7.117, 6.924], [0.001, 3.56, 6.932], [3.777, 4.449, 6.936], [3.771, 1.798, 8.152], [1.25, 1.768, 8.169], [-0.003, 2.651, 8.182], [2.508, 2.649, 8.189], [1.26, 5.354, 8.207], [2.522, 6.223, 8.209], [5.034, 6.216, 8.205], [3.779, 5.328, 8.218], [1.258, 4.377, 9.35], [3.782, 0.888, 9.372], [1.262, 0.855, 9.412], [2.548, 0.024, 9.443], [5.012, 0.018, 9.442], [0.007, 3.557, 9.466], [2.513, 3.562, 9.47], [3.779, 4.436, 9.501], [2.514, 1.59, 10.982], [0.014, 1.596, 10.981], [3.782, 6.156, 11.065], [1.256, 3.936, 11.25], [1.26, 6.637, 12.362], [3.774, 3.485, 12.457], [3.777, 0.603, 13.112], [1.257, 2.315, 13.223], [2.498, 5.057, 14.249], [0.023, 5.056, 14.246], [3.773, 2.359, 15.004], [1.259, 0.585, 14.982], [3.778, 6.865, 15.814], [1.256, 3.224, 15.839], [3.773, 4.184, 16.568], [1.259, 5.909, 16.579], [2.519, 1.475, 17.504], [0.0, 1.474, 17.507], [3.776, 5.91, 18.438], [1.257, 4.184, 18.448], [3.774, 3.224, 19.175], [1.259, 6.867, 19.198], [3.775, 0.586, 20.033], [1.254, 2.362, 20.013], [2.538, 5.058, 20.766], [-0.022, 5.058, 20.763]]}, "structure_relaxed_in_r2scan": {"lattice_angstrom": [[5.035, 0.0, 0.0], [0.0, 7.121, 0.0], [-1.254, -1.791, 32.348]], "species": ["V", "V", "Sn", "Sn", "V", "V", "V", "V", "C", "C", "C", "C", "C", "C", "C", "C", "C", "C", "C", "C", "C", "C", "C", "C", "C", "C", "C", "C", "C", "C", "C", "C", "C", "C", "C", "C", "C", "C", "C", "C", "C", "C", "C", "C", "C", "C", "C", "C", "C", "C", "C", "C", "C", "C", "C", "C", "C", "C", "C", "C", "C", "C", "C", "C", "C", "C", "C", "C", "C", "C", "C", "C", "C", "C", "C", "C", "C", "C", "C", "C", "C", "C", "C", "C", "C", "C", "C", "C", "C", "C", "C", "C", "C", "C", "C", "C", "C", "C", "C", "C", "C", "C", "C", "C", "C", "C", "C", "C", "C", "C", "C", "C", "C", "C", "C", "C", "C", "C", "C", "C", "V", "V", "V", "V", "Sn", "Sn", "V", "V", "V", "V", "V", "V", "Sn", "Sn", "V", "V", "V", "V", "V", "V", "Sn", "Sn", "V", "V", "V", "V"], "cartesian_positions_angstrom": [[5.034, 4.14, -10.603], [2.516, 2.392, -10.526], [2.516, 5.268, -9.874], [5.034, 1.327, -9.79], [5.034, 5.733, -8.74], [2.516, 0.794, -8.58], [1.243, 3.388, -8.406], [3.788, 3.388, -8.406], [2.518, 6.219, -6.953], [3.774, 5.349, -6.943], [1.262, 5.348, -6.941], [1.294, 1.809, -6.929], [3.736, 1.809, -6.927], [5.033, 2.638, -6.873], [2.516, 2.687, -6.827], [5.036, 6.173, -6.844], [2.518, 7.112, -5.692], [1.267, 0.877, -5.691], [5.037, 0.018, -5.699], [3.771, 0.876, -5.688], [3.774, 4.44, -5.673], [1.259, 4.439, -5.671], [5.035, 3.558, -5.652], [2.517, 3.581, -5.627], [2.517, 6.235, -4.414], [1.259, 1.776, -4.411], [3.777, 5.349, -4.414], [1.255, 5.35, -4.414], [5.034, 6.238, -4.408], [3.776, 1.778, -4.41], [0.002, 2.665, -4.4], [2.518, 2.667, -4.392], [0.0, 0.0, -3.147], [3.777, 4.451, -3.147], [0.0, 3.561, -3.147], [3.777, 0.89, -3.147], [2.518, 0.0, -3.147], [1.259, 4.451, -3.147], [2.518, 3.561, -3.147], [1.259, 0.89, -3.147], [1.259, 1.78, -1.888], [0.0, 6.231, -1.888], [1.259, 5.341, -1.888], [0.0, 2.67, -1.888], [3.777, 1.78, -1.888], [2.518, 6.231, -1.888], [3.777, 5.341, -1.888], [2.518, 2.67, -1.888], [2.518, 3.561, -0.629], [1.259, 0.89, -0.629], [2.518, 0.0, -0.629], [1.259, 4.451, -0.629], [0.0, 3.561, -0.629], [3.777, 0.89, -0.629], [0.0, 0.0, -0.629], [3.777, 4.451, -0.629], [3.777, 5.341, 0.629], [2.518, 2.67, 0.629], [3.777, 1.78, 0.629], [2.518, 6.231, 0.629], [1.259, 5.341, 0.629], [0.0, 2.67, 0.629], [1.259, 1.78, 0.629], [0.0, 6.231, 0.629], [0.0, 0.0, 1.888], [3.777, 4.451, 1.888], [0.0, 3.561, 1.888], [3.777, 0.89, 1.888], [2.518, 0.0, 1.888], [1.259, 4.451, 1.888], [2.518, 3.561, 1.888], [1.259, 0.89, 1.888], [1.259, 1.78, 3.147], [0.0, 6.231, 3.147], [1.259, 5.341, 3.147], [0.0, 2.67, 3.147], [3.777, 1.78, 3.147], [2.518, 6.231, 3.147], [3.777, 5.341, 3.147], [2.518, 2.67, 3.147], [1.259, 0.892, 4.406], [2.519, 3.562, 4.408], [3.778, 0.892, 4.407], [-0.001, -0.001, 4.407], [1.26, 4.454, 4.41], [2.519, 0.0, 4.406], [3.778, 4.452, 4.412], [5.035, 3.564, 4.406], [3.776, 1.784, 5.658], [2.517, 2.672, 5.667], [1.258, 1.782, 5.664], [5.037, 6.232, 5.67], [1.262, 5.347, 5.673], [0.003, 2.677, 5.667], [3.777, 5.34, 5.674], [2.522, 6.232, 5.669], [3.779, 0.889, 6.908], [1.262, 0.885, 6.915], [5.038, 7.121, 6.93], [1.262, 4.455, 6.926], [2.516, 3.566, 6.933], [2.52, 7.119, 6.932], [0.006, 3.568, 6.938], [3.779, 4.449, 6.937], [3.778, 1.801, 8.147], [1.264, 1.772, 8.168], [0.006, 2.653, 8.191], [2.519, 2.656, 8.191], [1.258, 5.356, 8.217], [2.525, 6.212, 8.209], [5.03, 6.217, 8.207], [3.779, 5.332, 8.213], [1.262, 4.393, 9.366], [3.78, 0.904, 9.346], [1.262, 0.858, 9.391], [2.558, 0.026, 9.446], [5.002, 0.026, 9.447], [0.003, 3.564, 9.461], [2.522, 3.564, 9.462], [3.781, 4.434, 9.471], [2.507, 1.603, 10.926], [0.017, 1.603, 10.926], [3.78, 6.131, 11.099], [1.262, 3.949, 11.261], [1.262, 6.663, 12.311], [3.78, 3.483, 12.395], [3.78, 0.607, 13.048], [1.262, 2.356, 13.124], [2.508, 5.076, 14.138], [0.016, 5.075, 14.138], [3.78, 2.39, 14.957], [1.262, 0.598, 14.919], [3.78, 6.875, 15.751], [1.262, 3.257, 15.76], [3.78, 4.187, 16.49], [1.262, 5.946, 16.481], [2.52, 1.503, 17.436], [0.004, 1.503, 17.436], [3.78, 5.946, 18.388], [1.262, 4.186, 18.381], [3.78, 3.256, 19.11], [1.262, 6.872, 19.119], [3.78, 0.595, 19.951], [1.262, 2.386, 19.911], [2.532, 5.072, 20.733], [-0.008, 5.072, 20.733]]}}], "run_times": ["structure search with the learned potential PET-MAD (146 atoms): 903 s on 16 vCPUs (AMD EPYC).", "r²SCAN relaxation in our DFT code (146 atoms): 395 s on 16 vCPUs (AMD EPYC).", "r²SCAN single point in our DFT code (146 atoms): 374 s on 16 vCPUs (AMD EPYC)."]}